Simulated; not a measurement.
{"series": "Wet etching of Si(C₂H₅)(OH)₂–OSiH₃, with 3 further water molecules", "what_changes": "the etchant", "about": "These values are gathered from the members' own records, and the series may have further members that aren't given here. A pair of members is compared in the methods that have both. The methods disagree on it if two put it in opposite orders, each by more than any stated margin, and it's otherwise too close to tell if one is within that margin. Signs are counted likewise. A percentage is null where the mean size is within the margin. Agreement between methods doesn't show that they're right.", "quantities": [{"quantity": "the free-energy barrier at 25 °C, in kJ/mol, as the largest rise from the separate reactants, their complex or an intermediate", "methods_and_checks": ["Each cluster is a free molecule, whose name gives the bond that breaks after a dash, or as atoms 1 and 2 of its SMILES, and one step's rate isn't a film's etch rate. The functionals' values are def2-TZVPD single points by PySCF 2.15.1, in SMD water unless another continuum is named, on B3LYP-D4's structures, which a learned potential proposed, and with B3LYP-D4's vibrations. Any CCSD(T) is Psi4 1.11's DLPNO, with MP2's correction to the basis limit and ωB97M-V's solvation. The separate reactants are the cluster alone, and the etchant with its waters, each at 1 mol/L but for water, which is pure. Every method's barrier is along the path whose top is the lowest found by ωB97M-V, though it may start from a minimum beside that path, and every method's highest free energy is on that same path, which needn't be the lowest by the other methods. These calculations missed their check against measurements. ωB97M-V's barriers are 13 kJ/mol (17%) off on average for molecules in water, and order 49 of 53 clearly different pairs rightly, but its differences are about as far off as the measured ones are large. Against films' etch rates it's 27 kJ/mol (30%) off for Si, Ge and their compounds, and 44 (54%) too low for metals' oxides. It orders only 24 of 35 clear pairs of films rightly, and wrongly makes nitride faster than silica in dilute HF, and Ge slower than Si in H₂O₂.", {"for": ["OH⁻", "H₃O⁺ (hydrolysis)", "water, helped by H₃PO₄"], "about": "Water's own path also runs in such a bath, so a barrier above water's doesn't mean that this etchant slows the step."}, {"for": ["H₃O⁺ (hydrolysis)"], "about": "H₃O⁺ has to stay beside the bond, and one of its own few waters attacks, so its barrier is probably higher than in a bath. "}, {"for": ["HF with H₃O⁺"], "about": "The etchant's parts start together, and the cost of bringing them together from a dilute bath is left out."}], "members": [{"member": "water", "note": "Associative.", "ωB97M-V": 110.9, "PBE0-D3(BJ)": 105.1, "r²SCAN-D4": 96.6, "LC-ωPBE-D3(BJ)": 111.0, "ωB97M-V in C-PCM": 116.7}, {"member": "OH⁻", "note": "Associative.", "ωB97M-V": 66.3, "PBE0-D3(BJ)": 73.4, "r²SCAN-D4": 67.6, "LC-ωPBE-D3(BJ)": 72.6, "ωB97M-V in C-PCM": 60.4}, {"member": "H₃O⁺ (hydrolysis)", "note": "Associative.", "PBE0-D3(BJ)": 91.3, "r²SCAN-D4": 88.4, "LC-ωPBE-D3(BJ)": 92.5, "ωB97M-V in C-PCM": 91.5}, {"member": "HF", "note": "Associative.", "ωB97M-V": 70.1, "PBE0-D3(BJ)": 69.1, "r²SCAN-D4": 61.7, "LC-ωPBE-D3(BJ)": 72.7, "ωB97M-V in C-PCM": 75.8}, {"member": "F⁻", "note": "Associative.", "ωB97M-V": 67.7, "PBE0-D3(BJ)": 72.3, "r²SCAN-D4": 61.4, "LC-ωPBE-D3(BJ)": 78.8, "ωB97M-V in C-PCM": 64.7}, {"member": "HF₂⁻", "note": "Associative. Its record lists a doubt.", "ωB97M-V": 70.8, "PBE0-D3(BJ)": 74.7, "r²SCAN-D4": 62.7, "LC-ωPBE-D3(BJ)": 80.5, "ωB97M-V in C-PCM": 67.7}, {"member": "HF with H₃O⁺", "note": "Associative. Its zero leaves out the coming together of HF and H₃O⁺ from a dilute bath, whose free energy is +21 kJ/mol by ωB97M-V at 1 mol/L, from three waters round each.", "ωB97M-V": 63.4, "PBE0-D3(BJ)": 66.7, "r²SCAN-D4": 60.6, "LC-ωPBE-D3(BJ)": 67.8, "ωB97M-V in C-PCM": 62.8}, {"member": "H₃PO₄", "note": "Associative.", "ωB97M-V": 83.0, "PBE0-D3(BJ)": 77.5, "r²SCAN-D4": 75.9, "LC-ωPBE-D3(BJ)": 76.8, "ωB97M-V in C-PCM": 85.5}, {"member": "water, helped by H₃PO₄", "note": "Associative.", "ωB97M-V": 100.3, "PBE0-D3(BJ)": 95.1, "r²SCAN-D4": 87.2, "LC-ωPBE-D3(BJ)": 96.7, "ωB97M-V in C-PCM": 108.5}]}, {"quantity": "the path's highest free energy above the separate reactants at 25 °C, in kJ/mol", "methods_and_checks": ["Each cluster is a free molecule, whose name gives the bond that breaks after a dash, or as atoms 1 and 2 of its SMILES, and one step's rate isn't a film's etch rate. The functionals' values are def2-TZVPD single points by PySCF 2.15.1, in SMD water unless another continuum is named, on B3LYP-D4's structures, which a learned potential proposed, and with B3LYP-D4's vibrations. Any CCSD(T) is Psi4 1.11's DLPNO, with MP2's correction to the basis limit and ωB97M-V's solvation. The separate reactants are the cluster alone, and the etchant with its waters, each at 1 mol/L but for water, which is pure. Every method's barrier is along the path whose top is the lowest found by ωB97M-V, though it may start from a minimum beside that path, and every method's highest free energy is on that same path, which needn't be the lowest by the other methods. These calculations missed their check against measurements. ωB97M-V's barriers are 13 kJ/mol (17%) off on average for molecules in water, and order 49 of 53 clearly different pairs rightly, but its differences are about as far off as the measured ones are large. Against films' etch rates it's 27 kJ/mol (30%) off for Si, Ge and their compounds, and 44 (54%) too low for metals' oxides. It orders only 24 of 35 clear pairs of films rightly, and wrongly makes nitride faster than silica in dilute HF, and Ge slower than Si in H₂O₂.", {"for": ["OH⁻", "H₃O⁺ (hydrolysis)", "water, helped by H₃PO₄"], "about": "Water's own path also runs in such a bath, so a barrier above water's doesn't mean that this etchant slows the step."}, {"for": ["H₃O⁺ (hydrolysis)"], "about": "H₃O⁺ has to stay beside the bond, and one of its own few waters attacks, so its barrier is probably higher than in a bath. "}, {"for": ["HF with H₃O⁺"], "about": "The etchant's parts start together, and the cost of bringing them together from a dilute bath is left out."}], "members": [{"member": "water", "ωB97M-V": 110.9, "PBE0-D3(BJ)": 105.1, "r²SCAN-D4": 96.6, "LC-ωPBE-D3(BJ)": 111.0, "ωB97M-V in C-PCM": 116.7}, {"member": "OH⁻", "ωB97M-V": 51.6, "PBE0-D3(BJ)": 57.5, "r²SCAN-D4": 48.7, "LC-ωPBE-D3(BJ)": 60.8, "ωB97M-V in C-PCM": 45.7}, {"member": "H₃O⁺ (hydrolysis)", "PBE0-D3(BJ)": 91.3, "r²SCAN-D4": 88.4, "LC-ωPBE-D3(BJ)": 92.5, "ωB97M-V in C-PCM": 91.5}, {"member": "HF", "ωB97M-V": 70.1, "PBE0-D3(BJ)": 69.1, "r²SCAN-D4": 61.7, "LC-ωPBE-D3(BJ)": 72.7, "ωB97M-V in C-PCM": 75.8}, {"member": "F⁻", "ωB97M-V": 67.7, "PBE0-D3(BJ)": 72.3, "r²SCAN-D4": 61.4, "LC-ωPBE-D3(BJ)": 78.8, "ωB97M-V in C-PCM": 64.7}, {"member": "HF₂⁻", "ωB97M-V": 70.8, "PBE0-D3(BJ)": 74.7, "r²SCAN-D4": 62.7, "LC-ωPBE-D3(BJ)": 80.5, "ωB97M-V in C-PCM": 67.7}, {"member": "HF with H₃O⁺", "ωB97M-V": 63.4, "PBE0-D3(BJ)": 66.7, "r²SCAN-D4": 60.6, "LC-ωPBE-D3(BJ)": 67.8, "ωB97M-V in C-PCM": 62.8}, {"member": "H₃PO₄", "ωB97M-V": 83.0, "PBE0-D3(BJ)": 77.5, "r²SCAN-D4": 75.9, "LC-ωPBE-D3(BJ)": 76.8, "ωB97M-V in C-PCM": 85.5}, {"member": "water, helped by H₃PO₄", "ωB97M-V": 100.3, "PBE0-D3(BJ)": 95.1, "r²SCAN-D4": 87.2, "LC-ωPBE-D3(BJ)": 96.7, "ωB97M-V in C-PCM": 108.5}]}, {"quantity": "the free energy of the whole reaction with the neutral reagent, between separate molecules with no explicit water at 25 °C, in kJ/mol", "methods_and_checks": ["Each cluster is a free molecule, whose name gives the bond that breaks after a dash, or as atoms 1 and 2 of its SMILES, and one step's rate isn't a film's etch rate. The functionals' values are def2-TZVPD single points by PySCF 2.15.1, in SMD water unless another continuum is named, on B3LYP-D4's structures, which a learned potential proposed, and with B3LYP-D4's vibrations. Any CCSD(T) is Psi4 1.11's DLPNO, with MP2's correction to the basis limit and ωB97M-V's solvation. The separate reactants are the cluster alone, and the etchant with its waters, each at 1 mol/L but for water, which is pure.", "Against eight measured equilibria, ωB97M-V's net reactions are 28 kJ/mol (109%) too favourable for the four in which HF replaces a borate's OH, and 6 (47%) off on average for the rest.", {"for": ["HF"], "about": "Against the NBS tables (Wagman et al., J. Phys. Chem. Ref. Data 11, Suppl. 2, 1982), ωB97M-V in SMD hydrates a lone HF 14 kJ/mol (43%) too weakly, and a water 4 kJ/mol (16%) too strongly, which by itself makes the side with HF too high."}], "members": [{"member": "water", "ωB97M-V": 6.6, "PBE0-D3(BJ)": 7.0, "r²SCAN-D4": 5.7, "LC-ωPBE-D3(BJ)": 8.8, "CCSD(T)": 8.4, "ωB97M-V in C-PCM": 7.5}, {"member": "HF", "ωB97M-V": -31.9, "PBE0-D3(BJ)": -30.0, "r²SCAN-D4": -34.6, "LC-ωPBE-D3(BJ)": -28.8, "CCSD(T)": -29.9, "ωB97M-V in C-PCM": -28.5}, {"member": "H₃PO₄", "ωB97M-V": 6.6, "PBE0-D3(BJ)": 6.0, "r²SCAN-D4": 7.1, "LC-ωPBE-D3(BJ)": 6.2, "CCSD(T)": 7.6, "ωB97M-V in C-PCM": 5.2}], "agreement": {"margin": 4.0, "all methods": {"on_each_member's_sign": {"agree": 3, "disagree": 0}, "on_each_pair's_order": {"agree": 2, "disagree": 0, "too_close_to_tell": 1}}, "PBE0-D3(BJ) against ωB97M-V": {"on_each_member's_sign": {"agree": 3, "disagree": 0}, "on_each_pair's_order": {"agree": 2, "disagree": 0, "too_close_to_tell": 1}, "mean_difference": 0.567, "mean_absolute_difference_as_percent_of_the_mean_size": 6.4, "mean_absolute_difference_in_changes_between_members_as_percent_of_their_mean_size": 6.5}, "r²SCAN-D4 against ωB97M-V": {"on_each_member's_sign": {"agree": 3, "disagree": 0}, "on_each_pair's_order": {"agree": 2, "disagree": 0, "too_close_to_tell": 1}, "mean_difference": -1.03, "mean_absolute_difference_as_percent_of_the_mean_size": 9.1, "mean_absolute_difference_in_changes_between_members_as_percent_of_their_mean_size": 8.3}, "LC-ωPBE-D3(BJ) against ωB97M-V": {"on_each_member's_sign": {"agree": 3, "disagree": 0}, "on_each_pair's_order": {"agree": 2, "disagree": 0, "too_close_to_tell": 1}, "mean_difference": 1.63, "mean_absolute_difference_as_percent_of_the_mean_size": 12.6, "mean_absolute_difference_in_changes_between_members_as_percent_of_their_mean_size": 9.1}, "CCSD(T) against ωB97M-V": {"on_each_member's_sign": {"agree": 3, "disagree": 0}, "on_each_pair's_order": {"agree": 2, "disagree": 0, "too_close_to_tell": 1}, "mean_difference": 1.6, "mean_absolute_difference_as_percent_of_the_mean_size": 10.6, "mean_absolute_difference_in_changes_between_members_as_percent_of_their_mean_size": 2.6}, "ωB97M-V in C-PCM against ωB97M-V": {"on_each_member's_sign": {"agree": 3, "disagree": 0}, "on_each_pair's_order": {"agree": 2, "disagree": 0, "too_close_to_tell": 1}, "mean_difference": 0.967, "mean_absolute_difference_as_percent_of_the_mean_size": 12.6, "mean_absolute_difference_in_changes_between_members_as_percent_of_their_mean_size": 12.5}}}]}